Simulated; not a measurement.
{"formula": "Bi2MnPtO8", "space_group": "Cmmm", "property": "magnetic moments under pressure", "method": {"name": "r²SCAN, from cells of slightly less and more volume with the shape and atoms relaxed, at 0 K", "program": "dft", "known_error": "In our tests of r²SCAN on three strongly magnetic metals, the net moment's fall with pressure was within 12% of the measured one in two of them, but three times too small in YFe₂, and in 29 crystals whose d ln m/d ln V was 1 or more, another meta-GGA found no magnetic order in half, and typically differed by a factor of two in the rest."}, "notes": ["The values leave out spin–orbit coupling.", "The remaining notes are on the crystal's structure and ground state.", "Without a U, r²SCAN can turn an insulating oxide or halide with moments into a metal.", "r²SCAN can give a metal moments that are too large, or that the real one lacks, and can choose the wrong order."], "caution": "Some of these results are doubtful; see the notes after them.", "values": {"log_moment_slope_with_log_volume": null, "hydrostatic_bulk_modulus_GPa": null}, "structure": {"cell": {"a": 6.698, "b": 6.755, "c": 6.61}, "sites": [["Bi", "4k", 0, 0, 0.2471], ["Mn", "2b", 0.5, 0, 0], ["Pt", "2c", 0.5, 0, 0.5], ["O", "4g", 0.2157, 0, 0], ["O", "4h", 0.2053, 0, 0.5], ["O", "8n", 0, 0.3248, 0.2444]], "relaxed_in": "r²SCAN", "starting_structure": "a calculated one from the Alexandria database"}, "ground_state": {"method": "r²SCAN", "program": "dft", "energy_above_hull_meV_per_atom": 176, "magnetic_order": "antiferromagnetic"}, "notes_on_the_results": {"notes": ["Under pressure the cell's shape doesn't follow smoothly, so the numbers that follow may be far off, and don't count as results. With 2% less and more volume (steps of 0.02 in ln V), and the shape and atoms relaxed, in the same magnetic order, the pressure changes by +3.60 and −3.08 GPa, which is a bulk modulus of 167 GPa. Each 1% of volume changes a by 0.43%, b by 0.52% and c by 0.05%. The integral of the spin density's size, which is 0.35 μB per atom, changes by −0.03% when squeezed and by −1.18% when stretched. Those make no single slope, as where the spin state changes. The squeezed side alone gives a d ln m/d ln V of 0.01 and the stretched side −0.59, and neither counts as a result."]}, "run_times": {"this_property": ["r²SCAN relaxation in a fixed cell, 8 runs (24 atoms, 288 k-points, spin-polarised): from 40 s (2 steps) to 1.9 min (5 steps) on 16 vCPUs (Intel Xeon), summing to 10 min."]}}